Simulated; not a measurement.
{"formula": "MgPd4Sb2", "space_group": "P4/mmm", "property": "Mössbauer parameters", "of": {"nucleus": "121Sb"}, "method": {"name": "r²SCAN", "program": "dft", "known_error": "In our tests its isomer shifts missed 16 measured ones by 0.5 mm/s on average, and its quadrupole couplings missed 83 measured ones of various elements, three of them Sb's, by 10% in the median."}, "notes": ["The parameters are for atoms at rest. Velocities are for the γ ray of 37.13 keV. The coupling is eQVzz, for the ground level's tabulated quadrupole moment Q of −543 mb (Stone, IAEA, INDC(NDS)-0833, 2021). A site's number counts its element's sites in the structure's order.", "The isomer shift is against InSb, from the density at the nucleus by a straight line that is fitted to the measured shifts of 16 sites. In our tests that line put InSb itself at +0.47 mm/s, and not at zero. How well it ranks similar crystals hasn't been tested.", "Spin–orbit coupling is left out, which can move the gradients at and beside Sb. In our tests it moved some heavy elements' by next to nothing, and Bi's in Bi₂Se₃ by over half."], "structure": {"cell": {"a": 4.476, "c": 6.354}, "sites": [["Mg", "1a", 0, 0, 0], ["Pd", "4i", 0, 0.5, 0.2525], ["Sb", "1b", 0, 0, 0.5], ["Sb", "1c", 0.5, 0.5, 0]], "relaxed_in": "r²SCAN", "starting_structure": "a calculated one from the Alexandria database"}, "values": {"sites": {"Sb1": {"isomer_shift_mm_per_s": 1.62, "quadrupole_coupling_mm_per_s": -2.85, "Vzz_1e21_V_per_m2": 6.5, "asymmetry": 0, "Vzz_axis": "along c"}, "Sb2": {"isomer_shift_mm_per_s": 2.1, "quadrupole_coupling_mm_per_s": 2.75, "Vzz_1e21_V_per_m2": -6.28, "asymmetry": 0, "Vzz_axis": "along c"}}, "mean_isomer_shift_mm_per_s": 1.86}, "ground_state": {"method": "r²SCAN", "program": "dft", "energy_above_hull_meV_per_atom": 81, "magnetic_order": "none"}, "notes_on_the_results": {"notes": ["By Löwdin's projections, Sb1's valence shell holds 1.60 s and 3.63 p electrons, of which the p orbital along the axis of Vzz holds 1.22 electrons, and the two across it 1.21 each on average; Sb2's valence shell holds 1.58 s and 3.66 p electrons, of which the p orbital along the axis of Vzz holds 1.23 electrons, and the two across it 1.22 each on average. These counts move charge from anions to cations, so they compare only between sites with like neighbours, and to about 0.03 electron. In our tests an imbalance of under 0.2 electron followed the gradient poorly. In a few test crystals an s electron was worth about −19 mm/s of shift, and a p electron +1."]}, "run_times": {"this_property": ["r²SCAN single point with electric field gradients (7 atoms, 2,916 k-points): 12 s on 16 vCPUs (AMD EPYC).", "r²SCAN single point with electric field gradients (7 atoms, 1,372 k-points): 28 s on 4 vCPUs (Intel Xeon).", "r²SCAN single point (7 atoms, 720 k-points): 25 s on 4 vCPUs (Intel Xeon).", "Together these used 6.7 vCPU-minutes."]}}